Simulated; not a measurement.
{"formula": "K3ScOs2O9", "space_group": "P-3m1", "property": "band gap", "method": {"name": "HSE06, without phonons or spin–orbit coupling", "program": "dft", "known_error": "In our tests HSE06 left no gap in two magnets that are measured to have one of about 1 eV or more."}, "notes": ["The calculation keeps the crystal's symmetry, so it could miss a gap that needs orbitals or charges to order, or atoms to pair.", "Spin–orbit coupling, which is left out, can open a gap in a partly filled 4d or 5d shell.", "An atomic sphere holds only a third to three quarters of a 4d or 5d ion's spin.", "The remaining notes are on the crystal's structure and ground state.", "Without a U, r²SCAN can turn an insulating oxide or halide with moments into a metal.", "r²SCAN can give a metal moments that are too large, or that the real one lacks, and can choose the wrong order."], "caution": "The crystal's structure or ground state is in some doubt; see the notes after the results.", "values": {"band_gap_eV": 0.0, "sizes_of_the_largest_moments_within_atomic_spheres_μB": {"Os": 0.64}}, "structure": {"cell": {"a": 5.567, "c": 6.851}, "sites": [["K", "1a", 0, 0, 0], ["K", "2d", "1/3", "2/3", 0.3387], ["Sc", "1b", 0, 0, 0.5], ["Os", "2d", "1/3", "2/3", 0.8387], ["O", "3e", 0.5, 0, 0], ["O", "6i", 0.1746, 0.8254, 0.6812]], "relaxed_in": "r²SCAN", "starting_structure": "a calculated one from the Alexandria database"}, "ground_state": {"method": "r²SCAN", "program": "dft", "energy_above_hull_meV_per_atom": 0, "band_gap_eV": 0.0, "band_gap_with_spin_orbit_eV": 0.0, "magnetic_order": "antiferromagnetic", "kind_of_order_is_decided_in_this_method": false}, "notes_on_the_results": {"notes": ["The remaining notes are on the crystal's structure and ground state.", "The magnetic order is undecided, since the lowest states are too close to rank with confidence.", "The moments vanish in a run with spin–orbit coupling, so the magnetic order that is given may exist only without it."]}, "run_times": {"this_property": ["HSE06 single point with band energies, 2 runs (30 atoms, 50 k-points, bands at 7 k-points, spin-polarised): 3.1 to 3.4 min each on 32 vCPUs (Intel Xeon).", "PBEsol+U single point, 4 runs (30 atoms, 9 k-points, spin-polarised): 12 to 24 s each on 4 vCPUs (Intel Xeon), summing to 67 s.", "PBEsol+U search for the lowest filling of the orbitals (30 atoms, 9 k-points, spin-polarised, light settings): 2.4 min on 4 vCPUs (Intel Xeon).", "Together these used 3.7 vCPU-hours."]}}